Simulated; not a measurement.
{"formula": "LaY3O6", "space_group": "C2", "property": "point defect", "of": {"defect": "N on O's site", "site": ["O", "4c", 0.1565, 0.4112, 0.0219]}, "method": {"name": "HSE06 supercell at one k-point, with the atoms held where r²SCAN left them after a search in PBEsol, and corrected for its size, with a higher spin's energy counted from its closed shell's by a second code", "program": "VASP 6.6.1, with our DFT code for the band gap and the permittivities, our DFT code for the energy of a higher spin against its closed shell, and pydefect 0.10.1 for the correction", "known_error": "Only two deep acceptors' levels were checked, which were 0.06 and 0.13 eV deeper than measured. None of those checks against measurement had a state whose energy was counted from its closed shell's by a second code, as one is here."}, "notes": ["The remaining notes are on the crystal's structure and ground state.", "The gap in r²SCAN is typically 20 to 30% too narrow, by our tests."], "caution": "Some of these results are doubtful; see the notes after them.", "values": {"host_band_gap_eV": 5.19, "stable_charges": null, "transition_levels": [{"charges": "+3/+2", "above_valence_band_eV": null, "below_conduction_band_eV": null}, {"charges": "+2/0", "above_valence_band_eV": null, "below_conduction_band_eV": null}, {"charges": "0/-1", "above_valence_band_eV": 2.28, "below_conduction_band_eV": 2.91}]}, "structure": {"cell": {"a": 15.293, "b": 10.789, "c": 10.785, "beta": 134.85}, "sites": [["La", "2a", 0, 0, 0], ["La", "2a", 0, 0.4939, 0], ["La", "4c", 0.03, 0.7764, 0.2831], ["Y", "2b", 0, 0.0609, 0.5], ["Y", "2b", 0, 0.5543, 0.5], ["Y", "4c", 0.0344, 0.2758, 0.7812], ["Y", "4c", 0.2415, 0.2789, 0.7386], ["Y", "4c", 0.2485, 0.5261, 0.9667], ["Y", "4c", 0.2487, 0.0262, 0.5339], ["Y", "4c", 0.2497, 0.2742, 0.249], ["O", "4c", 0.1056, 0.4049, 0.7045], ["O", "4c", 0.114, 0.1517, 0.0087], ["O", "4c", 0.1152, 0.1755, 0.4747], ["O", "4c", 0.1156, 0.9096, 0.5266], ["O", "4c", 0.1232, 0.3699, 0.2684], ["O", "4c", 0.1227, 0.6482, 0.2189], ["O", "4c", 0.123, 0.6698, 0.7568], ["O", "4c", 0.1317, 0.8761, 0.993], ["O", "4c", 0.1519, 0.1361, 0.7811], ["O", "4c", 0.1534, 0.6302, 0.5256], ["O", "4c", 0.1565, 0.4112, 0.0219], ["O", "4c", 0.1591, 0.9171, 0.2917]], "relaxed_in": "r²SCAN", "starting_structure": "a guess, made by putting other elements into another crystal's structure, and relaxing or resizing it with learned potentials"}, "ground_state": {"method": "r²SCAN", "program": "our DFT code", "energy_above_hull_meV_per_atom": 22, "magnetic_order": "none"}, "notes_on_the_results": {"notes": ["Charges from +3 to −1 were calculated, in a supercell of 80 atoms whose images lie 10.8 Å apart. There, at one mean-value k-point, away from Γ, VASP relaxed 21 defect structures with PBEsol, and then, with r²SCAN, the best at each charge that the defect held. A relaxation stops, often at its first step in the second functional, once it is predicted to gain under 4 meV more in the first or 8 meV in the second, and that gain is counted. One that runs out of steps may have up to 50 meV left. The size correction (after Kumagai and Oba) uses a static permittivity of 14.0 to 14.2 by axis. Of three sites it is on the one that is lowest at a charge of −1, by 0.00 and 0.00 eV in PBEsol. Its other charges were started only there, and on another site its levels may differ. Of the twelve sites that O has, only three were calculated.", "VASP then ran HSE06 on five of the defect's structures and on the perfect cell, with the atoms held. Those are the states that were stable in r²SCAN or might become so, and the hybrid hasn't tested any other charge. The valence-band top is the perfect cell's highest level, moved by r²SCAN's step from its k-point to the true top, and the gap of 5.2 eV is HSE06's by our DFT code.", "The level (0/−1) lies 2.28 eV above the valence-band top and 2.91 eV below the conduction-band bottom.", "At a charge of −1, it has 3 Y at 2.22 to 2.30 Å and 1 La at 2.34 Å, where O had 3 Y at 2.25 to 2.35 Å and 1 La at 2.40 Å. At a charge of 0, with one unpaired electron and 74% of the atoms' spin on one N, it has 3 Y at 2.32 to 2.43 Å and 1 La at 2.45 Å, where O had 3 Y at 2.25 to 2.35 Å and 1 La at 2.40 Å. At a charge of +2, with one unpaired electron and 89% of the atoms' spin on one N and one O, it has 1 O at 1.38 Å and 1 Y at 2.32 Å, where O had 3 Y at 2.25 to 2.35 Å and 1 La at 2.40 Å (of which 1 La is now 2.69 Å away and 2 Y are now 2.53 to 3.51 Å away), and lies 1.0 Å off the site, and one O atom has moved 0.9 Å towards the defect's site. At a charge of +3, with two unpaired electrons and 84% of the atoms' spin on one N and one O, it has 1 O at 1.29 Å and 1 Y at 2.45 Å, where O had 3 Y at 2.25 to 2.35 Å and 1 La at 2.40 Å (of which 1 La is now 2.88 Å away and 2 Y are now 2.70 to 3.80 Å away), and lies 1.3 Å off the site, and one O atom has moved 0.8 Å towards the defect's site.", "Where a closed shell's last filled and first empty orbitals lay close in energy and were at least partly localised, our DFT code relaxed it in r²SCAN both without spin and as a triplet. For the charge of +3, where they lay 0.17 eV apart, the triplet was then relaxed in VASP too, and there it lies 0.99 eV lower than the closed shell, and so takes its place. Our DFT code then ran HSE06 on both spins, each held at its own structure in r²SCAN. The higher spin's energy is VASP's for the closed shell plus our DFT code's difference, and its atoms' spins are our DFT code's, by Hirshfeld's partition. In HSE06 the triplet at +3 is 1.00 eV lower than the closed shell, and takes its place. No state with opposed spins and no net moment was sought.", "At a charge of +3, HSE06 leaves a force of 1.3 eV/Å, net of any in the perfect cell, on an atom, so that state might gain up to some tenths of an eV by relaxing.", "Much of the conduction-band bottom lies on La, whose 4f levels r²SCAN misplaces, so the defect's levels are less sure than usual.", "No charge more positive than +3 was calculated, though it may reach one, so a level may be missing. Each charge's spin was chosen at a k-point that splits degenerate levels, and in PBEsol unless another came close there or a triplet was run as above, so a higher one may be the true one. Only the nearest neighbours are listed, so longer bonds may be left out.", "HSE06 often makes so wide a gap too narrow, by a few tenths of an eV or, in the widest, by over 2 eV, so levels may lie further from one edge or both than is given, and one just inside the true gap may be missed.", "With two or more holes, this defect may have a lower structure than the search found, since the atoms around it can then bond or move in more ways than were tried. So the values that this is likeliest to change aren't given, and the others are for the structures that were found."]}, "run_times": {"this_property": ["Our DFT code, r²SCAN single point (40 atoms, 24 k-points): 25 s on 16 vCPUs (Intel Xeon).", "Our DFT code, HSE06 single point with band energies (40 atoms, 2×2×2 k-mesh, bands at 1 k-point): 6.3 min on 16 vCPUs (Intel Xeon).", "Our DFT code, r²SCAN single point with band energies (40 atoms, 3×3×3 k-mesh, bands at 4 k-points): 33 s on 16 vCPUs (Intel Xeon).", "Our DFT code, r²SCAN DFPT Γ-point phonons, permittivity and Born charges with their ground state (40 atoms, 24 k-points, further k-points of its own for the field's response): 4.6 min on 16 vCPUs (AMD EPYC).", "pydefect, finite-size charge corrections, 30 runs: 2 to 4 s each on 4 vCPUs, summing to 83 s.", "Our DFT code, r²SCAN relaxation of a supercell's atoms, to compare its spins, 2 runs (80 atoms, 1 k-point): 78 s (4 steps) and 6.0 min (spin-polarised, 5 steps) on 4 vCPUs (Intel Xeon).", "Our DFT code, HSE06 single point of a supercell, to compare its spins, 2 runs (80 atoms, 1 k-point): 6.3 min (spin-polarised) and 13 min on 4 vCPUs (Intel Xeon).", "Its runs, timed or not, include those on the perfect crystal, and the semilocal search for the defect's structures."]}}